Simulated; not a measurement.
{"material": "amorphous Si₇₆Al₁₇Mg₇ oxide", "family": "silicate, aluminate and oxynitride glasses", "design": {"Al": 17, "Mg": 7, "Sr": 0, "La": 0, "Y": 0, "Sc": 0, "Ta": 0, "Ti": 0, "nitrogen": 0}, "nominal_atomic_percent": {"Si": 26.71, "Al": 5.97, "Mg": 2.46, "O": 64.85}, "method": "A learned potential (a NEP fitted to r²SCAN) cooled 16 melts of about 401 atoms from 3988 K at 7 K/ps in LAMMPS. Anions were kept from pairing in the melts, and any percentage of N in the name is of the anions. The densities and neighbours are the potential's, at 300 K, over the 16 that stayed amorphous. The mean coordination counts the anions around a cation, which lie within 2.4 Å of Al, 2.7 Å of Mg and 2.1 Å of Si. The neighbours are counted in the same way. The rest are means over small cells, which the potential quenched faster. r²SCAN in the DFT code relaxed the atoms without spin, in a cell whose volume the potential had set, and HSE06 was run on the result. A gap lies between a cell's highest filled and lowest empty levels at Γ, so tail and defect states count. The formation energy is from the elements' crystals and O₂ and N₂ molecules, with no correction. The quench is many orders of magnitude faster than any real melt's, and the glass has no hydrogen or pores, so a deposited film may be denser or lighter. This composition may crystallise or unmix when it is really melted.", "check_against_measurements": {"summary": "This method's density was compared with 56 measurements on bulk silicate, aluminate and oxynitride glasses, of which 23 were new after the potential's last refit. It was 4% low on average and 11% low at worst, in the only glass with Ta, and a change between two glasses was off by 3.7% (root mean square). Only one glass had Ti, and every one with nitrogen also had Mg, Sr, Sc, Y or La. The number density is the same quantity over the known mean mass, so it has the same errors. No deposited film was compared, and nor was any gap, formation energy or coordination number.", "properties": {"density": {"bar": "met", "least_change_taken_as_resolved": "8%"}, "number density": {"bar": "met", "least_change_taken_as_resolved": "8%"}}}, "density_g_per_cm3": {"mean": 2.286, "standard_error": 0.013}, "atoms_per_nm3": {"mean": 68.536, "standard_error": 0.395}, "mean_coordination": {"mean": 4.066, "standard_error": 0.005}, "formation_energy_ev_per_atom": {"mean": -2.92, "standard_error": 0.008}, "r2scan_gap_ev": {"mean": 4.638, "standard_error": 0.112}, "hse06_gap_ev": {"mean": 5.728, "standard_error": 0.112}, "each_glass_density_g_per_cm3": [2.3, 2.316, 2.328, 2.282, 2.34, 2.269, 2.274, 2.205, 2.36, 2.345, 2.292, 2.247, 2.33, 2.162, 2.268, 2.26], "neighbours": {"Al": {"O": {"number": 4.081, "distance_angstrom": 1.781}}, "Mg": {"O": {"number": 4.747, "distance_angstrom": 2.12}}, "Si": {"O": {"number": 4.0, "distance_angstrom": 1.627}}}, "small_cells": {"asked": 6, "relaxed": 6, "with_hse06": 6, "whose_relaxation_ended_early": 0, "with_crystalline_order": 0}, "run_times": ["a learned potential's quench at 7 K/ps in LAMMPS, 4 melts to a run, 4 runs (401 atoms): 4,045 to 4,812 s each on 4 vCPUs (AMD EPYC).", "a learned potential's quench of 6 small cells in LAMMPS (77 atoms): 207 s on 4 vCPUs (AMD EPYC).", "r²SCAN relaxation, 6 runs (77 to 82 atoms): 17 to 160 s each on 16 vCPUs (AMD EPYC, Intel Xeon).", "r²SCAN single point, 6 runs (77 to 82 atoms): 8 to 16 s each on 16 vCPUs (Intel Xeon).", "HSE06 single point, 6 runs (77 to 82 atoms): 17 to 57 s each on 16 vCPUs (AMD EPYC, Intel Xeon)."]}